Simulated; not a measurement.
{"title": "First ligand exchange, on hydroxylated α-Al₂O₃(0001), with 15.3 bridging OH per nm²: CoCp₂ binds at O–H and loses Cp as CpH", "sort": "first ligand exchange", "process": "Steps of this sort occur in a precursor's half-cycle of atomic layer deposition. These molecules and this surface are one of many combinations that were calculated for comparison, and need not be a working process.", "equation": "O–H* + CoCp₂ → O–Co(C₅H₅)* + CpH", "notation": "A star marks what is bound to the surface. Cp is cyclopentadienyl.", "surface": "hydroxylated α-Al₂O₃(0001), with 15.3 bridging OH per nm²", "molecules": ["CoCp₂, bis(cyclopentadienyl)cobalt", "CpH, cyclopentadiene"], "series": [{"series": "on several surfaces: CoCp₂ binds at X–H and loses Cp as CpH", "what_changes": "the surface", "here": "hydroxylated α-Al₂O₃(0001), with 15.3 bridging OH per nm²"}, {"series": "on hydroxylated α-Al₂O₃(0001), with 15.3 bridging OH per nm²: M(C₅H₅)₂ binds at O–H and loses Cp as CpH", "what_changes": "the central atom M", "here": "Co"}, {"series": "on hydroxylated α-Al₂O₃(0001), with 15.3 bridging OH per nm²: CoL₂ binds at O–H and loses L as HL", "what_changes": "the ligand L", "here": "Cp"}, {"series": "on hydroxylated α-Al₂O₃(0001), with 15.3 bridging OH per nm²: a precursor of Co binds at O–H and loses Cp as CpH", "what_changes": "the rest of the precursor", "here": "CoCp₂"}, {"series": "on hydroxylated α-Al₂O₃(0001), with 15.3 bridging OH per nm²: CoCp₂ loses one Cp after another, the first as it arrives from the gas", "what_changes": "the number of ligands already lost", "here": 0}], "method": {"slab": "The slab was cut from the bulk crystal, with 4 Al–O₃–Al layers, of which the lowest is held. Each outer Al was replaced by three H. Its back is bare and relaxed. The cell has r²SCAN+rVV10's own lattice constants. For this record DFT relaxed all but the 35 held atoms of the slab's 154 (Al₄₉H₂₁O₈₄), in a periodic cell of 12.58 by 12.58 Å at 120° (1.37 nm²) that is 25 Å high.", "dft": "Plane-wave PAW DFT in our DFT code, with a cutoff of 540 eV (around which the plane waves fade out), the Γ point alone, Gaussian smearing of 0.01 eV and a dipole correction. Each gas is one molecule in a box, at the same cutoff. Structures were converged on r²SCAN+rVV10's own forces, to 0.03 eV/Å unless a doubt says otherwise, by our optimiser, in which a learned potential only chooses the next point. Each energy is then a single point with a search for lower electronic states, magnetic ones included. The values in HSE06-D3(BJ), rev-vdW-DF2 and RPBE are such single points on r²SCAN+rVV10's structures, and not those methods' own minima or saddles. RPBE has no dispersion term, so can put a state that dispersion binds, as it does a large adsorbed molecule, far too high.", "search": "Paths were searched with the potential PET-MAD (PET-MAD-S 1.6, learned from r²SCAN without spin), with D3(BJ) added. From 28 choices of reacting atoms it relaxed 206 poses with the bonds half made, tried to climb from 32 of them to saddles, and drove the bonds from 20 other starts, and found 37 paths, repeats included. The choices were of these sorts: at an OH bonded to two Al, with that group's own hydrogen; at an OH bonded to two Al, with the proton of a neighbour, an OH bonded to two Al; at an OH bonded to two Al, with that group's own hydrogen, from a start that also touches an OH bonded to two Al. A second learned potential made 192 further searches for saddles and relaxed 200 poses of the adsorbed gas. 7 of the lowest paths were then tried in DFT. The record gives one that runs downhill from the gas if there is one, and otherwise the lowest, preferring those without side reactions. Each saddle has a negative curvature in DFT, and was followed down on both sides. A lower path, or another reaction altogether, may exist. Any barrier between the gas and the path's start wasn't searched for in DFT.", "zero_point_terms": "They are harmonic, from the vibrations of 18 atoms at and around the reacting bonds, with all the others held. Each is for r²SCAN+rVV10's own states, and needn't suit a method whose value is between others. None is given for a value whose free molecule isn't wholly among those atoms.", "warnings": "The optimiser's points go through the program's interface for dynamics, which can warn of a trajectory's energy whenever the search jumps to an unrelated structure. A real change of electronic state at a given structure shows against its single point, and is then listed as a doubt."}, "known_errors": ["This sort of step missed our check against measurements. Against 4 measured apparent activation energies, of silanes with silica's OH and of water with Al–CH₃, with zero-point terms added, r²SCAN+rVV10 was off by 0.27 eV on average (31% of their mean size), and too low in 2. On the same structures the error was 0.26 eV (30%) in HSE06-D3(BJ), 0.28 eV (33%) in rev-vdW-DF2, 0.48 eV (56%) in RPBE. Of 5 differences over 0.3 eV between those cases, r²SCAN+rVV10 had the right sign in 3, and was off by 0.45 eV (55%) on average. One reference was measured in supercritical CO₂, and one is our slope through two measured rates. No barrier of a metal precursor, or on a nitride, was checked. As a rough test of energies, one molecule's ligand exchanges in r²SCAN+rVV10 released this share of a whole cycle's measured heat, which includes the film's condensation: 72% for Al₂O₃.", "In 97 random steps of this kind, searched with one potential, a second search with twice the tries found a path more than 0.1 eV lower, or one with no barrier, in 16, where barriers averaged 0.9 eV. Three slower ones hadn't ended, and neither search can find a mechanism that wasn't among its routes.", "On our structures, mostly of non-metals, VASP's single points repeated 133 of r²SCAN+rVV10's barriers to 0.008 eV on average (1% of their mean size), and 159 reaction energies to 0.012 eV (1%). A finer k-mesh moved such values by under 0.01 eV on average (under 1%), and by 0.17 eV at most.", "Energies are electronic ones, extrapolated to no smearing, with no zero-point, thermal or entropy terms and no spin–orbit coupling. They hold for this slab and coverage, and the slab's size wasn't varied for this case."], "doubts": ["Some of these results are doubtful; see the notes after them."], "reacting_bonds": {"site_and_mechanism": "at an OH bonded to two Al, with that group's own hydrogen, from a start that also touches an OH bonded to two Al", "bonds_to_form": ["H135–C156", "Co155–O114"], "bonds_to_break": ["O114–H135"], "pairs_that_the_search_drew_together": ["Co155–O128"], "bonds_free_to_break_or_stay": ["Co155–C156", "Co155–C157", "Co155–C158", "Co155–C159", "Co155–C160"]}, "outcome": "Three saddles were found on the path.", "values": [{"quantity": "barrier"}, {"quantity": "saddle's energy from the gas"}, {"quantity": "reverse barrier"}, {"quantity": "largest rise"}, {"quantity": "adsorption energy", "definition": "The energy of the adsorbed complex less that of the reactants apart. It's negative where the gas binds, before it reacts. Only places near the reacting sites were searched.", "eV": {"r²SCAN+rVV10": -0.77, "HSE06-D3(BJ)": -0.84, "rev-vdW-DF2": -0.66, "RPBE": 0.22}, "agreement": "The slab's 3 methods with dispersion agree on the sign, and span 0.18 eV, or 23% of r²SCAN+rVV10's value. RPBE, without dispersion, has the opposite sign to r²SCAN+rVV10."}, {"quantity": "reaction energy", "definition": "The energy of the products apart less that of the reactants apart. It's negative where the step releases energy. The surface after was relaxed from this path's end, and may not be in its lowest form.", "eV": {"r²SCAN+rVV10": 0.7, "HSE06-D3(BJ)": 0.13, "rev-vdW-DF2": 1.13, "RPBE": 1.34}, "agreement": "The slab's 3 methods with dispersion agree on the sign, and span 1.00 eV, or 143% of r²SCAN+rVV10's value. RPBE, without dispersion, has the same sign as r²SCAN+rVV10."}, {"quantity": "reaction energy to the lowest product found", "definition": "The same equation's energy, to the lowest product of a separate search over sites and conformers, which a learned potential proposed and DFT relaxed. No path to that product was calculated. This case's series take this value. Its route or site, before it relaxed: at an OH bonded to two Al, with that group's own hydrogen, from a start that also touches an OH bonded to two Al.", "eV": {"r²SCAN+rVV10": 0.38, "HSE06-D3(BJ)": -0.25, "rev-vdW-DF2": 1.07, "RPBE": 1.18}, "agreement": "The slab's 3 methods with dispersion disagree on the sign, and span 1.32 eV, or 347% of r²SCAN+rVV10's value. RPBE, without dispersion, has the same sign as r²SCAN+rVV10."}, {"quantity": "reaction energy before anything leaves", "definition": "The energy of the path's end less that of the reactants apart.", "eV": {"r²SCAN+rVV10": 1.1, "HSE06-D3(BJ)": 1.03, "rev-vdW-DF2": 1.41, "RPBE": 2.77}, "agreement": "The slab's 3 methods with dispersion agree on the sign, and span 0.38 eV, or 35% of r²SCAN+rVV10's value. RPBE, without dispersion, has the same sign as r²SCAN+rVV10."}, {"quantity": "desorption energy of what leaves", "definition": "The energy of the products apart less that of the path's end. It includes the surface's relaxation afterwards, and no barrier to it was searched for.", "eV": {"r²SCAN+rVV10": -0.4, "HSE06-D3(BJ)": -0.9, "rev-vdW-DF2": -0.28, "RPBE": -1.43}, "agreement": "The slab's 3 methods with dispersion agree on the sign, and span 0.62 eV, or 155% of r²SCAN+rVV10's value. RPBE, without dispersion, has the same sign as r²SCAN+rVV10.", "zero_point_term_to_add_eV": {"r²SCAN+rVV10": -0.08}}], "notes": ["Where two minima follow each other on the path, the saddle between them wasn't located. They can differ in conformation or in bonding.", "HSE06-D3(BJ)'s values are less sure, since the program warned of saddle 1, saddle 3, the path's end and the surface after the step (dispersion reference change).", "In HSE06-D3(BJ) the atoms' moments differ much from r²SCAN+rVV10's in saddle 3.", "rev-vdW-DF2's values are less sure, since the program warned of the surface after the step (changed spin).", "In rev-vdW-DF2 the atoms' moments differ much from r²SCAN+rVV10's in the surface after the step.", "RPBE's values are less sure, since the program warned of the surface after the step (changed spin).", "In RPBE the atoms' moments differ much from r²SCAN+rVV10's in the surface after the step."], "states": {"about": "All of these are r²SCAN+rVV10's, unless a key names another method. An atom's number is its place in the cell, and a bonded neighbour is any atom within about 1.3 times the sum of the covalent radii, which at a saddle can be a mere contact. Energies count from the surface before the step, with any arriving gas far away. An imaginary wavenumber is from DFT's curvature along a direction that the optimiser's model gave, so its size is a lower limit. Stiff vibrations are the harmonic ones above 1300 cm⁻¹, of the atoms around the reacting bonds alone. Atoms' moments are Hirshfeld's. A slab's gap and edges are those of the whole thin slab at its k-points, surface states and underside included, so they aren't the material's own. Where a molecule has no bound empty level, its LUMO is a state of its box. The dipole is the whole cell's, and is positive where its positive end is on top.", "in_order": [{"state": "the surface before the step", "is": "a minimum", "lengths_Å": {"O114–H135": 0.96}, "stiff_vibrations_per_cm": [3615, 3837], "bonded_neighbours_Å": {"H135": "O114 0.96"}, "bader_charges_e": {"O114": -1.43, "O128": -1.5, "H135": 0.57}, "gap_eV": {"r²SCAN+rVV10": 5.0, "HSE06-D3(BJ)": 5.69}, "band_edges_from_the_vacuum_eV": {"r²SCAN+rVV10": {"highest_filled": -5.57, "lowest_empty": -0.57}, "HSE06-D3(BJ)": {"highest_filled": -6.32, "lowest_empty": -0.63}}, "dipole_e_Å": 0.84}, {"state": "the arriving gas", "is": "a molecule of CoC₁₀H₁₀", "lengths_Å": {"Co155–C156": 2.12, "Co155–C157": 2.06, "Co155–C158": 2.12, "Co155–C159": 2.09, "Co155–C160": 2.07}, "bonded_neighbours_Å": {"Co155": "10 C at 2.06 to 2.12", "C156": "H161 1.08, C160 1.41, C157 1.43, Co155 2.12", "C157": "H162 1.08, C156 1.43, C158 1.43, Co155 2.06", "C158": "H163 1.08, C159 1.41, C157 1.43, Co155 2.12", "C159": "H164 1.08, C158 1.41, C160 1.44, Co155 2.09", "C160": "H165 1.08, C156 1.41, C159 1.44, Co155 2.07"}, "bader_charges_e": {"Co155": 0.78, "C156": -0.1, "C157": -0.14, "C158": -0.1, "C159": -0.12, "C160": -0.13}, "moments_muB": {"molecule": 1.0, "Co155": 0.81}, "homo_lumo_gap_eV": {"r²SCAN+rVV10": 0.87, "HSE06-D3(BJ)": 2.43}}, {"state": "the adsorbed complex", "is": "a minimum off the path, the lowest that was found with the gas whole, which may lie at another site", "energy_eV": -0.77, "lengths_Å": {"Co155–C156": 2.13, "Co155–C157": 2.11, "Co155–C158": 2.07, "Co155–C159": 2.12, "Co155–C160": 2.06, "H172–O128": 2.25, "H171–O132": 2.38}, "bonded_neighbours_Å": {"O132": "H148 0.97, Al106 1.82, Al104 1.93", "Co155": "10 C at 2.06 to 2.13", "C156": "H161 1.08, C157 1.41, C160 1.44, Co155 2.13", "C157": "H162 1.08, C156 1.41, C158 1.44, Co155 2.11", "C158": "H163 1.08, C159 1.42, C157 1.44, Co155 2.07", "C159": "H164 1.08, C158 1.42, C160 1.42, Co155 2.12", "C160": "H165 1.08, C159 1.42, C156 1.44, Co155 2.06", "H171": "C166 1.08", "H172": "C167 1.08"}, "bader_charges_e": {"O128": -1.5, "O132": -1.5, "Co155": 0.78, "C156": -0.12, "C157": -0.13, "C158": -0.13, "C159": -0.1, "C160": -0.14, "H171": 0.07, "H172": 0.1, "sum over the atoms from the gas": 0.0}, "moments_muB": {"cell": 1.0, "Co155": 0.82}, "gap_eV": {"r²SCAN+rVV10": 0.87, "HSE06-D3(BJ)": 2.4}, "dipole_e_Å": 0.77}, {"state": "the path's start", "is": "a minimum", "energy_eV": -0.05, "lengths_Å": {"H135–C156": 3.06, "Co155–O114": 4.01, "O114–H135": 0.96, "Co155–O128": 4.31, "Co155–C156": 2.22, "Co155–C157": 2.3, "Co155–C158": 2.3, "Co155–C159": 2.22, "Co155–C160": 2.17}}, {"state": "saddle 1", "is": "a saddle", "energy_eV": 0.47, "lengths_Å": {"H135–C156": 3.03, "Co155–O114": 3.36, "O114–H135": 0.96, "Co155–O128": 3.56, "Co155–C156": 2.21, "Co155–C157": 2.26, "Co155–C158": 2.22, "Co155–C159": 2.15, "Co155–C160": 2.14}, "angles_deg": {"O114–H135–C156": 91, "Co155–C156–H135": 88, "H135–O114–Co155": 102, "C156–Co155–O114": 66, "C157–Co155–O114": 100, "C158–Co155–O114": 127, "C159–Co155–O114": 107, "C160–Co155–O114": 69}, "imaginary_wavenumber_per_cm": 50, "bonded_neighbours_Å": {"H135": "O114 0.96", "Co155": "C169 2.05, C160 2.14, C159 2.15, C170 2.18, C156 2.21, C158 2.22, C157 2.26", "C156": "H161 1.08, C157 1.42, C160 1.42, Co155 2.21", "C157": "H162 1.08, C156 1.42, C158 1.42, Co155 2.26", "C158": "H163 1.08, C157 1.42, C159 1.42, Co155 2.22", "C159": "H164 1.08, C158 1.42, C160 1.43, Co155 2.15", "C160": "H165 1.08, C156 1.42, C159 1.43, Co155 2.14"}, "bader_charges_e": {"O114": -1.47, "O128": -1.5, "H135": 0.58, "Co155": 0.94, "C156": -0.15, "C157": -0.12, "C158": -0.12, "C159": -0.14, "C160": -0.17}, "moments_muB": {"cell": 3.0, "Co155": 2.37, "C168": 0.14, "C166": 0.12}, "gap_eV": {"r²SCAN+rVV10": 1.3, "HSE06-D3(BJ)": 2.94}, "dipole_e_Å": 0.38, "other_bonds_since_the_reactants": "Co155–C166, Co155–C167 and Co155–C168 parted"}, {"state": "intermediate 1", "is": "a minimum", "energy_eV": 0.46, "lengths_Å": {"H135–C156": 3.01, "Co155–O114": 3.18, "O114–H135": 0.96, "Co155–O128": 3.34, "Co155–C156": 2.2, "Co155–C157": 2.26, "Co155–C158": 2.23, "Co155–C159": 2.16, "Co155–C160": 2.14}, "other_bonds_since_the_reactants": "Co155–C166, Co155–C167 and Co155–C168 parted"}, {"state": "intermediate 2", "is": "a minimum", "energy_eV": 0.46, "lengths_Å": {"H135–C156": 3.08, "Co155–O114": 3.29, "O114–H135": 0.96, "Co155–O128": 3.08, "Co155–C156": 2.18, "Co155–C157": 2.26, "Co155–C158": 2.25, "Co155–C159": 2.17, "Co155–C160": 2.13}, "other_bonds_since_the_reactants": "Co155–C166, Co155–C167 and Co155–C168 parted"}, {"state": "saddle 2", "is": "a saddle", "energy_eV": 0.72, "lengths_Å": {"H135–C156": 2.49, "Co155–O114": 2.3, "O114–H135": 0.96, "Co155–O128": 2.36, "Co155–C156": 2.78, "Co155–C157": 2.42, "Co155–C158": 2.1, "Co155–C159": 2.24, "Co155–C160": 2.69}, "angles_deg": {"O114–H135–C156": 119, "Co155–C156–H135": 62, "H135–O114–Co155": 105, "C156–Co155–O114": 74, "C157–Co155–O114": 92, "C158–Co155–O114": 126, "C159–Co155–O114": 117, "C160–Co155–O114": 85}, "imaginary_wavenumber_per_cm": 30, "bonded_neighbours_Å": {"H135": "O114 0.96", "Co155": "C158 2.10, C170 2.19, C159 2.24, C169 2.37", "C156": "H161 1.08, C160 1.40, C157 1.41", "C157": "H162 1.08, C156 1.41, C158 1.42", "C158": "H163 1.08, C157 1.42, C159 1.43, Co155 2.10", "C159": "H164 1.08, C160 1.42, C158 1.43, Co155 2.24", "C160": "H165 1.08, C156 1.40, C159 1.42"}, "bader_charges_e": {"O114": -1.45, "O128": -1.47, "H135": 0.59, "Co155": 1.05, "C156": -0.08, "C157": -0.12, "C158": -0.15, "C159": -0.16, "C160": -0.12}, "moments_muB": {"cell": 3.0, "Co155": 2.41}, "gap_eV": {"r²SCAN+rVV10": 1.64, "HSE06-D3(BJ)": 3.09}, "dipole_e_Å": -0.2, "other_bonds_since_the_reactants": "Co155–C166, Co155–C167 and Co155–C168 parted"}, {"state": "intermediate 3", "is": "a minimum", "energy_eV": 0.68, "lengths_Å": {"H135–C156": 2.46, "Co155–O114": 2.19, "O114–H135": 0.97, "Co155–O128": 2.18, "Co155–C156": 3.33, "Co155–C157": 2.81, "Co155–C158": 2.11, "Co155–C159": 2.31, "Co155–C160": 3.09}, "other_bonds_since_the_reactants": "Co155–C166, Co155–C167 and Co155–C168 parted"}, {"state": "intermediate 4", "is": "a minimum", "energy_eV": 0.76, "lengths_Å": {"H135–C156": 2.57, "Co155–O114": 2.16, "O114–H135": 0.97, "Co155–O128": 2.17, "Co155–C156": 3.24, "Co155–C157": 2.45, "Co155–C158": 2.1, "Co155–C159": 2.78, "Co155–C160": 3.4}, "other_bonds_since_the_reactants": "Co155–C166, Co155–C167 and Co155–C168 parted"}, {"state": "saddle 3", "is": "a saddle", "energy_eV": 1.66, "lengths_Å": {"H135–C156": 1.39, "Co155–O114": 2.0, "O114–H135": 1.28, "Co155–O128": 1.99, "Co155–C156": 2.87, "Co155–C157": 2.09, "Co155–C158": 2.09, "Co155–C159": 2.9, "Co155–C160": 3.32}, "angles_deg": {"O114–H135–C156": 157, "Co155–C156–H135": 54, "H135–O114–Co155": 88, "C156–Co155–O114": 62, "C157–Co155–O114": 88, "C158–Co155–O114": 111, "C159–Co155–O114": 90, "C160–Co155–O114": 69}, "imaginary_wavenumber_per_cm": 1304, "bonded_neighbours_Å": {"H135": "C156 1.39", "Co155": "O128 1.99, O114 2.00, C170 2.05, C158 2.09, C157 2.09", "C156": "H161 1.09, H135 1.39, C160 1.44, C157 1.46", "C157": "H162 1.08, C158 1.42, C156 1.46, Co155 2.09", "C158": "H163 1.08, C157 1.42, C159 1.44, Co155 2.09", "C159": "H164 1.08, C160 1.38, C158 1.44", "C160": "H165 1.08, C159 1.38, C156 1.44"}, "bader_charges_e": {"O114": -1.44, "O128": -1.44, "H135": 0.43, "Co155": 0.99, "C156": -0.18, "C157": -0.13, "C158": -0.13, "C159": -0.09, "C160": -0.04}, "moments_muB": {"cell": 1.0, "Co155": 1.15}, "gap_eV": {"r²SCAN+rVV10": 1.47, "HSE06-D3(BJ)": 2.58}, "dipole_e_Å": 0.08, "other_bonds_since_the_reactants": "Co155–C166, Co155–C167, Co155–C168 and Co155–C169 parted"}, {"state": "the path's end", "is": "a minimum", "energy_eV": 1.1, "lengths_Å": {"H135–C156": 1.09, "Co155–O114": 1.94, "O114–H135": 2.34, "Co155–O128": 1.98, "Co155–C156": 2.99, "Co155–C157": 2.05, "Co155–C158": 2.05, "Co155–C159": 2.92, "Co155–C160": 3.37}, "bonded_neighbours_Å": {"H135": "C156 1.09", "Co155": "O114 1.94, O128 1.98, C157 2.05, C158 2.05, C170 2.08", "C156": "H135 1.09, H161 1.10, C160 1.49, C157 1.50", "C157": "H162 1.08, C158 1.40, C156 1.50, Co155 2.05", "C158": "H163 1.08, C157 1.40, C159 1.46, Co155 2.05", "C159": "H164 1.08, C160 1.35, C158 1.46", "C160": "H165 1.08, C159 1.35, C156 1.49"}, "bader_charges_e": {"O114": -1.51, "O128": -1.43, "H135": 0.11, "Co155": 1.03, "C156": 0.01, "C157": -0.11, "C158": -0.12, "C159": -0.06, "C160": -0.03}, "moments_muB": {"cell": 1.0, "Co155": 1.14}, "gap_eV": {"r²SCAN+rVV10": 1.6, "HSE06-D3(BJ)": 2.89}, "dipole_e_Å": 0.38, "other_bonds_since_the_reactants": "Co155–C166, Co155–C167, Co155–C168 and Co155–C169 parted"}, {"state": "the surface after the step", "is": "a minimum", "lengths_Å": {"Co155–O114": 1.88, "Co155–O128": 2.05}, "stiff_vibrations_per_cm": [3436], "bonded_neighbours_Å": {"Co155": "O114 1.88, O128 2.05, C170 2.18, C166 2.18, C169 2.24, C167 2.26, C168 2.28"}, "bader_charges_e": {"O114": -1.53, "O128": -1.46, "Co155": 1.16}, "moments_muB": {"cell": 3.0, "Co155": 2.48, "O114": 0.11}, "gap_eV": {"r²SCAN+rVV10": 1.58, "HSE06-D3(BJ)": 3.62}, "band_edges_from_the_vacuum_eV": {"r²SCAN+rVV10": {"highest_filled": -4.27, "lowest_empty": -2.69}, "HSE06-D3(BJ)": {"highest_filled": -5.15, "lowest_empty": -1.53}}, "dipole_e_Å": 0.57}, {"state": "the leaving gas", "is": "a molecule of C₅H₆", "lengths_Å": {"H135–C156": 1.1}, "bonded_neighbours_Å": {"H135": "C156 1.10", "C156": "H161 1.10, H135 1.10, C160 1.50, C157 1.50", "C157": "H162 1.08, C158 1.35, C156 1.50", "C158": "H163 1.08, C157 1.35, C159 1.46", "C159": "H164 1.08, C160 1.35, C158 1.46", "C160": "H165 1.08, C159 1.35, C156 1.50"}, "bader_charges_e": {"H135": 0.03, "C156": 0.02, "C157": -0.05, "C158": -0.04, "C159": -0.04, "C160": -0.05}, "homo_lumo_gap_eV": {"r²SCAN+rVV10": 4.15, "HSE06-D3(BJ)": 5.0}}]}, "structures": {"about": "Positions in Å of the reacting groups and the atoms that hold them, with the vacuum along +z. The slab is periodic in its plane, so two bonded atoms may be printed a cell apart. The minima and saddles are r²SCAN+rVV10's."}, "notes_on_the_results": {"doubts": ["The path's start lies 0.72 eV above the adsorbed complex. No path up to it was converged, so a higher saddle may lie there. Or a much easier way may start from that complex.", "The program warned of the electronic state or energy of the lowest product (changed spin).", "The program warned of the lowest product in HSE06-D3(BJ) (dispersion reference change).", "What leaves is still bonded at the path's end (Co155–C157), yet its leaving costs little or nothing. The surface's rearrangement afterwards probably hides that cost, so the desorption energy and the largest rise may be far too low.", "A lower electronic state turned up at intermediate 4, and was relaxed there. The path itself was followed in a higher one.", "The total spin changes between the path's start and saddle 1. The crossing between the spin states wasn't calculated, and may lie higher or slow the step.", "The total spin changes between intermediate 4 and saddle 3. The crossing between the spin states wasn't calculated, and may lie higher or slow the step.", "The total spin changes between the path's end and the products apart. The crossing between the spin states wasn't calculated, and may lie higher or slow the step.", "The single point of the path's start has a force of 0.88 eV/Å, where the run that made its structure had 0.02.", "The program warned of the electronic state or energy of the path's start (changed orbitals).", "The program warned of the electronic state or energy of saddle 1 (changed spin).", "The program warned of the electronic state or energy of intermediate 1 (changed spin).", "The program warned of the electronic state or energy of intermediate 2 (changed spin).", "The program warned of the electronic state or energy of the surface after the step (changed spin)."]}, "run_times": ["search for the step's paths with the learned potential PET-MAD and D3(BJ) (175 atoms): 9,660 s on 16 vCPUs (AMD EPYC).", "first guesses at the step's saddles with the learned potential PET-MAD and D3(BJ) (175 atoms): 563 s on 16 vCPUs (Intel Xeon).", "searches for saddles and their ends with a learned potential, and not DFT, 3 runs (175 atoms): 58 to 458 s each on one shared H100.", "turning groups about their bonds, with no energies: 2 s on 4 vCPUs (AMD EPYC).", "relaxations with a learned potential, and not DFT, 2 runs (164 to 175 atoms): 49 to 57 s each on one shared H100.", "checks of the proposed structures with the learned potential PET-MAD and D3(BJ), 2 runs (175 atoms): 123 to 461 s each on 8 vCPUs (Intel Xeon).", "r²SCAN+rVV10 relaxation in our DFT code, with the learned potential PET-MAD choosing the steps, 11 runs (154 to 175 atoms): 34 to 1,446 s each on 16 vCPUs (AMD EPYC, Intel Xeon).", "r²SCAN+rVV10 single point in our DFT code, with a search for lower electronic states, 20 runs (154 to 175 atoms): 48 to 392 s each on 16 vCPUs (AMD EPYC, Intel Xeon).", "r²SCAN+rVV10 relaxation of a molecule in our DFT code, with the learned potential PET-MAD choosing the steps (21 atoms): 61 s on 16 vCPUs (AMD EPYC).", "r²SCAN+rVV10 single point of a molecule in our DFT code, with a search for lower electronic states (21 atoms): 43 s on 16 vCPUs (Intel Xeon).", "r²SCAN+rVV10 search for saddles and their ends in our DFT code, with the learned potential PET-MAD choosing the steps, 3 runs (175 atoms): 4,773 to 7,013 s each on 16 vCPUs (AMD EPYC).", "search for the lowest product with the learned potential PET-MAD and D3(BJ) (175 atoms): 847 s on 16 vCPUs (AMD EPYC).", "r²SCAN+rVV10 relaxation of a molecule in our DFT code, with the learned potential PET-MAD choosing the steps, 2 runs (11 atoms): 18 to 48 s each on 8 vCPUs (AMD EPYC, Intel Xeon).", "r²SCAN+rVV10 single point of a molecule in our DFT code, with a search for lower electronic states, 2 runs (11 atoms): 28 to 59 s each on 8 vCPUs (AMD EPYC).", "rev-vdW-DF2 single point in our DFT code, with a search for lower electronic states, 2 runs (154 to 164 atoms): 30 to 143 s each on 16 vCPUs (AMD EPYC, Intel Xeon).", "RPBE single point in our DFT code, with a search for lower electronic states, 2 runs (154 to 164 atoms): 27 to 111 s each on 16 vCPUs (AMD EPYC, Intel Xeon).", "HSE06-D3(BJ) single point in our DFT code, with a search for lower electronic states (164 atoms): 21 s on one H200.", "ωB97M-V single point in our DFT code, with a search for lower electronic states (164 atoms): 62 s on one H100.", "rev-vdW-DF2 single point of a molecule in our DFT code, with a search for lower electronic states (21 atoms): 41 s on 16 vCPUs (AMD EPYC).", "RPBE single point of a molecule in our DFT code, with a search for lower electronic states (21 atoms): 24 s on 16 vCPUs (AMD EPYC).", "HSE06-D3(BJ) single point of a molecule in our DFT code, with a search for lower electronic states (21 atoms): 21 s on one H200.", "rev-vdW-DF2 single point of a molecule in our DFT code, with a search for lower electronic states (11 atoms): 34 s on 8 vCPUs (Intel Xeon).", "RPBE single point of a molecule in our DFT code, with a search for lower electronic states (11 atoms): 24 s on 8 vCPUs (Intel Xeon).", "HSE06-D3(BJ) single point of a molecule in our DFT code, with a search for lower electronic states (11 atoms): 62 s on 8 vCPUs (Intel Xeon).", "HSE06-D3(BJ) single point in our DFT code, with a search for lower electronic states (154 atoms): 18 s on one H100.", "rev-vdW-DF2 single points on 6 structures in our DFT code, with a search for lower electronic states (175 atoms): 728 s on 16 vCPUs (AMD EPYC).", "RPBE single points on 6 structures in our DFT code, with a search for lower electronic states (175 atoms): 608 s on 16 vCPUs (AMD EPYC).", "HSE06-D3(BJ) single points on 6 structures in our DFT code, with a search for lower electronic states (175 atoms): 169 s on one H200.", "r²SCAN+rVV10 force constants by finite differences in our DFT code, 8 runs (21 to 175 atoms): 297 to 2,499 s each on 16 vCPUs (AMD EPYC, Intel Xeon).", "r²SCAN+rVV10 force constants by finite differences in our DFT code (11 atoms): 454 s on 8 vCPUs (Intel Xeon)."]}